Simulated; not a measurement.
{"formula": "Gd2HfS5", "space_group": "Pnma", "property": "Bader charges", "method": {"name": "r²SCAN, with Bader's analysis of the density", "program": "our DFT code", "known_error": "In our tests on over 100 crystals, our DFT code's and VASP's mean charges of an element differed by 0.01 e in the median, and by about 0.3 e at most, in perchlorates, where our DFT code's match a calculation with all the electrons."}, "notes": ["Sites are numbered by element in the order of the structure's list, and are given only where an element's atoms differ by 0.05 e or more.", "A Bader charge is not an oxidation state: in a salt it's usually smaller, and in an alloy it also counts how the atoms share the space.", "Our own script averages the atoms' charges, and gives any maximum of the density on a bond between two like atoms of a non-metal or metalloid to those atoms.", "The values leave out spin–orbit coupling.", "The remaining notes are on the crystal's structure and ground state.", "The gap in r²SCAN is typically 20 to 30% too narrow, by our tests.", "r²SCAN can choose the wrong magnetic order, or give one to a crystal that really has none."], "values": {"mean_charges_e": {"Gd": 1.94, "Hf": 2.25, "S": -1.23}, "charges_of_unlike_sites_e": {"S1": -1.26, "S2": -1.26, "S3": -1.24, "S4": -1.18}, "mean_basin_volumes_Å3": {"Gd": 16.2, "Hf": 12.2, "S": 24.0}}, "structure": {"cell": {"a": 11.547, "b": 7.815, "c": 7.293}, "sites": [["Gd", "8d", 0.1778, 0.002, 0.0261], ["Hf", "4c", 0.4939, 0.25, 0.0744], ["S", "4c", 0.2067, 0.25, 0.3147], ["S", "4c", 0.318, 0.25, 0.837], ["S", "4c", 0.4959, 0.25, 0.4457], ["S", "8d", 0.0904, 0.0356, 0.662]], "relaxed_in": "r²SCAN", "starting_structure": "a calculated one from the Materials Project"}, "ground_state": {"method": "r²SCAN", "program": "our DFT code", "energy_above_hull_meV_per_atom": 0, "magnetic_order": "antiferromagnetic"}, "run_times": {"this_property": ["Our DFT code, r²SCAN single point with Bader charges (32 atoms, 72 k-points, spin-polarised): 2.5 min on 16 vCPUs (AMD EPYC)."]}}